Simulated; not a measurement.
{"formula": "La2Ir4InGe3", "space_group": "P-4m2", "property": "Bader charges", "method": {"name": "r²SCAN, with Bader's analysis of the density", "program": "our DFT code", "known_error": "In our tests on over 100 crystals, our DFT code's and VASP's mean charges of an element differed by 0.01 e in the median, and by about 0.3 e at most, in perchlorates, where our DFT code's match a calculation with all the electrons."}, "notes": ["Sites are numbered by element in the order of the structure's list, and are given only where an element's atoms differ by 0.05 e or more.", "A Bader charge is not an oxidation state: in a salt it's usually smaller, and in an alloy it also counts how the atoms share the space.", "Our own script averages the atoms' charges, and gives any maximum of the density on a bond between two like atoms of a non-metal or metalloid to those atoms.", "Electrons between the atoms, as in an electride, count as an atom's unless the density has a maximum there.", "The values leave out spin–orbit coupling."], "structure": {"cell": {"a": 4.274, "c": 10.617}, "sites": [["La", "2g", 0, 0.5, 0.2467], ["Ir", "1a", 0, 0, 0], ["Ir", "1b", 0.5, 0.5, 0], ["Ir", "2g", 0, 0.5, 0.6461], ["In", "1c", 0.5, 0.5, 0.5], ["Ge", "1d", 0, 0, 0.5], ["Ge", "2g", 0, 0.5, 0.8763]], "relaxed_in": "r²SCAN", "starting_structure": "a calculated one from the Alexandria database"}, "values": {"mean_charges_e": {"La": 1.65, "Ir": -1.12, "In": 0.56, "Ge": 0.21}, "charges_of_unlike_sites_e": {"Ir1": -0.86, "Ir2": -0.87, "Ir3": -1.38, "Ge1": 0.05, "Ge2": 0.29}, "mean_basin_volumes_Å3": {"La": 20.4, "Ir": 22.7, "In": 16.6, "Ge": 15.3}}, "ground_state": {"method": "r²SCAN", "program": "our DFT code", "energy_above_hull_meV_per_atom": 27, "magnetic_order": "none"}, "run_times": {"this_property": ["Our DFT code, r²SCAN single point with Bader charges (10 atoms, 432 k-points): 53 s on 4 vCPUs (AMD EPYC)."]}}